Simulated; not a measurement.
{"formula": "RaTiO3", "space_group": "Pm-3m", "property": "refractive index and optical absorption", "method": {"name": "r²SCAN by independent particles, moved to HSE06's gap, without excitons, local fields, phonons or spin–orbit coupling", "program": "dft", "known_error": "In our tests on 54 crystals with direct gaps over 1.2 eV, it missed the refractive index measured below the gap by 3% on average, while Abbe numbers were about a quarter too high, and absorption near the edge was often only half the measured."}, "notes": ["The onsets share the error of HSE06's gap. In our tests on 25 oxides of early transition metals to which it gave 2 to 4 eV, HSE06 missed the measured gap, mostly an edge of absorption, by 0.4 eV on average, and was usually too wide.", "The remaining notes are on the crystal's structure and ground state.", "Nearly all the compounds of Ra from which the hull is built are copies of like elements' compounds, so a missing competing phase is likelier than usual.", "The gap in r²SCAN is typically 20 to 30% too narrow, by our tests.", "With spin–orbit coupling a gap in r²SCAN is usually too narrow, so it needn't be nearer the real one than the gap without."], "caution": "Some of these results are doubtful; see the notes after them.", "values": {"refractive_index_at_long_wavelengths": 2.35, "electronic_permittivity": 5.52, "refractive_index_at_589_nm": 2.47, "abbe_number": 13, "onset_of_direct_absorption_at_1_per_μm_eV": 3.05, "onset_above_band_gap_eV": 0.01, "onset_of_direct_absorption_at_10_per_μm_eV": 3.54, "direct_absorption_at_589_nm_per_μm": 0, "efficiency_of_an_ideal_solar_cell_0.5_μm_thick_by_direct_absorption_percent": 4.0}, "structure": {"cell": {"a": 4.05}, "sites": [["Ra", "1a", 0, 0, 0], ["Ti", "1b", 0.5, 0.5, 0.5], ["O", "3c", 0, 0.5, 0.5]], "relaxed_in": "r²SCAN", "starting_structure": "a guess, made by putting other elements into another crystal's structure, with its cell estimated from like compounds, by learned potentials and a fit to DFT's volumes"}, "ground_state": {"method": "r²SCAN", "program": "dft", "energy_above_hull_meV_per_atom": 28, "magnetic_order": "none"}, "notes_on_the_results": {"notes": ["Every transition is moved up by 0.98 eV, which makes the least direct gap 3.03 eV, as in HSE06. That is also its band gap.", "The transition across r²SCAN's least direct gap, at Γ, is weak: its Kane energy 2|p|²/m is 0.68 eV, as a mean over polarisations. Several states lie at each end, and the Kane energy is summed over those at one end. The first transition at that point whose mean Kane energy is 1 eV or more lies 1.21 eV higher.", "Up to 10 eV, the mean ε₂, smoothed by 0.1 eV, has peaks of 10 at 5.3 eV and 3.8 at 7.7 eV.", "Sunlight (AM1.5G) offers 1.7 mA/cm² above the band gap of 3.03 eV, of which a film 500 nm thick on a mirror, with no reflection at its front, absorbs 1.6. With only the radiative loss of a perfect absorber with that gap, a film's efficiency would be 4.0%.", "Spin–orbit coupling, which is left out, narrows the least direct gap by 0.24 eV, and may move the onsets by as much.", "The remaining notes are on the crystal's structure and ground state.", "The crystal lies 28 meV per atom above another structure of this formula, one built by analogy with a form of BaTiO₃, in space group Amm2."]}, "run_times": {"this_property": ["HSE06 single point (5 atoms, 128 k-points): 5 s on 16 vCPUs (Intel Xeon).", "r²SCAN single point with independent-particle optics, 2 runs (5 atoms, 256 k-points): 4 s (1 k-point for the optics, 18 empty bands) and 17 s (26 empty bands, k·p interpolation between the k-points) on 4 vCPUs (Intel Xeon).", "Together these used 2.7 vCPU-minutes."]}}